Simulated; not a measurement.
{"film": "amorphous In–Ga–Zn oxide (In:Ga:Zn = 5:1:6)", "defect": "one added H", "series": "Added H atoms in amorphous In–Ga–Zn oxide (In:Ga:Zn = 5:1:6), from site to site", "method": "Plane-wave PAW DFT in our DFT code, at the one k-point (¼, ¼, ¼) and at the film's own fixed lattice. r²SCAN found the structures, with the middle of a smooth cutoff at 330 eV in the searches and then at 540 eV. HSE06, DD-PBE0 and HISS are single points at those structures, at 510 eV. DD-PBE0 has 1/ε∞ = 0.256 of exact exchange, by the film's calculated ε∞, and HISS is a double range-separated hybrid. An even number of electrons was relaxed without spin, and then tested for a lower magnetic state in r²SCAN, but in the hybrids only at saddles with a narrow gap. \"HSE06, relaxed\" is no single point, but has each structure converged again in HSE06. At each charge DFT relaxed starting structures about the site, and for a full shell that stayed there a learned potential proposed more. The lowest form at the site was taken, which needn't be the lowest in the cell. Where hops were searched, it then settled, step by step, into any lower minimum that it reaches with its electrons kept, either over less than 0.2 eV or, if that minimum is no hop away, by a way no higher than its lowest hop. Values are for the settled form unless they say otherwise. H was searched throughout one sphere, of radius 3.5 Å about an O, so its forms lie at different places. At +1 it's a hydroxyl. At −1 it was searched as H⁻ on metal, and separately as a hydroxyl beside two electrons that metals trap within 4.2 Å of the H, and a level takes the lower of those in each method unless it says otherwise. That second search mostly began by drawing two metals together as the O between them made way. It had no learned potential, hops or settling, so how fast its form arises is unknown, and charge 0 wasn't started from it. A formation energy has the Fermi level at the conduction edge, counts O from ½O₂ and H from ½H₂ at rest, and has Kumagai and Oba's correction for a charge's images. A level (q/q′) is the Fermi level at which those charges tie. Levels are counted from the same method's conduction edge in the perfect cell, with its atoms at rest, so a negative one is in the gap and a positive one in the band. That edge is at Γ, from a 2×2×2 mesh. Electrons that spread over more than a quarter of the atoms are the band's, and give no value. Atoms' shares and charges, lengths and harmonic wavenumbers are r²SCAN's. A free energy adds the ideal gas and three modes for each atom that comes or goes, and no other change in the film's vibrations or edges. To see whether the glass itself had relaxed, each full shell's form was undone, with any missing O put back in the best of up to 25 holes. A form one hop away wasn't, and may include such a gain. It's the end of one of the lowest few hops, and others may end lower. In, Ga and Zn count as bonded to O within 2.65, 2.35 and 2.5 Å, and to H within 2.45, 2.2 and 2.25. A bond to O is broken or made if it passes that by 0.15 Å on both sides. Coordinates are in Å from the O, the vacant site, the H or the middle of two H.", "film's_making": "The film is modelled by 7 cubic, periodic and stoichiometric cells of 162 atoms, with no surface and no hydrogen of their own. A learned potential cooled each from a melt, at 10 K/ps from 1,900 to 700 K, at no pressure. 1 more of this film's cells was dropped for beginning to crystallise. r²SCAN relaxed the cells to zero pressure, though a cube keeps a shear stress of about 1 GPa, and aged them: it put a vacancy (neutral, and +2) or a proton at each O, or a hydride beside each metal atom, relaxed, undid that and relaxed again, and kept any form that was over 0.04 eV lower with no O–O or metal–metal bond. A wider search can still find lower ones. A sputtered or ALD film isn't made so, and its structure may differ.", "known_errors": "At 34 sites r²SCAN's search was repeated with twice the effort and another seed. Of their 60 forms, 49 kept their energy within 0.05 eV. Seven came out lower, by up to 0.4 eV (about 30% of r²SCAN's gap), and four higher, by up to 0.75. Forms in five compositions were relaxed again in cells eight times as large, in r²SCAN at the lower cutoff and with no new search. Some bare vacancies then gave their electrons to the band, and fell by 0.4 to 1.5 eV (30% of r²SCAN's gap or more), so the small cell can hold forms that a film wouldn't. They were all three neutral ones whose filled level lay within 0.3 eV of the conduction edge, three of 13 from there to 0.7, and seven of nine at +1 within 0.6, but none of 13 deeper forms. With electrons kept at the defect, 39 levels moved by 0.05 eV (root mean square; 4% of that gap), and 81 formation energies by 0.06, but 20 others, in which more than five atoms move over 0.5 Å, by 0.18 (15%). At the same structures, 16 r²SCAN levels differed in VASP by 0.04 eV, and 40 formation energies by 0.07 (root mean squares; 3 and 5% of the gap). From each method's conduction edge, 29 levels lay on average 0.57 eV higher in r²SCAN than in the RPA with G₀W₀'s edge, and 0.40 higher in HSE06 (19 and 14% of G₀W₀'s gap). DD-PBE0's and HISS's differed from the RPA's by 2 and 5% of it (root mean squares), though their gaps are 17% wider. Those tests were made before the hydroxyl was searched at −1. With about twice the starts its energy stayed within 0.05 eV at 17 of 24 sites, fell at six, by up to 0.3 eV (about 25% of r²SCAN's gap), and rose at one, by 0.4. A site then also starts from the whole cell's other minima, which lowered about one in eight, by a median of 0.3 eV and up to 1.2. Others may be missed by as much. In cells eight times as large, 20 forms with two electrons trapped beside one H were relaxed again too. Five of the nine whose filled level lay over r²SCAN's conduction edge or within 0.3 eV of it gave them to the band, but none of 11 deeper ones. With their electrons kept, their levels moved by 0.05 eV (root mean square; 3% of r²SCAN's gap). With the hydroxyl, 13 r²SCAN levels differed in VASP by 0.02 eV (2% of the gap), and 11 lay on average 0.57 eV over the RPA's, HSE06's 0.36 over, DD-PBE0's 0.04 under and HISS's 0.06 over (19, 12, 1 and 2% of G₀W₀'s gap). The correction for images puts its whole charge at the H, which by a model of two point charges lowers its level by about 0.02 eV.", "lab_check": "We found no measured thermodynamic level or formation energy of this defect in an amorphous film, so those and their trends with composition are unchecked. r²SCAN and HSE06 make H a shallow donor in crystalline ZnO, In₂O₃ and β-Ga₂O₃, as H or muonium is observed to be, while DD-PBE0 and HISS put its (+1/−1) level 0.3 eV under β-Ga₂O₃'s conduction edge. In dense amorphous InGaZnO₄ each method makes the lowest H⁺ stabler than the lowest H⁻ up to the conduction edge, in all eight cells, and in HSE06 no neutral atom was stable at any of 58 sites, as measured carriers and muons imply. A hydroxyl beside two trapped electrons, which was searched after that check, is stabler than the cell's lowest H⁺ at the edge in one of them in DD-PBE0 and HISS, and in none in r²SCAN or HSE06. With no bar set, H⁻'s filled level there (at the 50 or so sites where it stood out from the valence band) was on average 27% shallower in HSE06 than a measured state that grows with H but may be OH's, and 3 to 6% deeper in HISS and DD-PBE0. Five of hydrogen's harmonic wavenumbers in crystalline ZnO and In₂O₃ were 5.3% from measured ones in r²SCAN (root mean square, with the stretches' anharmonicity taken out), which just misses our bar of 5%. HSE06's gap of amorphous InGaZnO₄ is 21% under measured ones, and DD-PBE0's and HISS's are 8 to 9% over.", "cell": {"atoms": "In30 Ga6 Zn36 O90", "side_Å": 12.78, "film's_density_g/cm³": 6.14}, "site": "cell 3, site 97, an O that was chosen at random, apart from its cell's others", "cell's_gap_eV": {"r²SCAN": 0.97, "HSE06": 2.08, "DD-PBE0": 2.82, "HISS": 2.95, "HSE06, relaxed": 2.13}, "calculated_static_permittivity_in_the_correction": 13.6, "charges": [{"charge": "+1", "starting_structures": "56, of which 13 went to another place or bonding", "hydrogen_is": "a hydroxyl", "hydrogen": [{"nearest_O_Å": 1.001, "next_O_Å": 1.63, "between_those_O_Å": 2.63, "nearest_O's_metals": "Zn at 2.06 Å (4 O), Zn at 2.11 Å (4 O), In at 2.25 Å (6 O)", "Bader_charge_e": 0.61}], "from_the_chosen_site_Å": 3.73, "film's_change": {"furthest_move": "O by 0.49 Å"}, "atoms_within_3.5_Å_xyz": "H 0.00 0.00 0.00; O -0.23 0.04 0.97; O 0.38 0.00 -1.59; Zn 1.58 0.67 1.72; Zn -0.94 2.02 1.10; In -1.70 -1.65 0.82; Zn 2.24 -0.33 -1.12; Ga -0.45 1.62 -2.01; O -1.70 1.96 -0.72; O 2.51 1.17 0.10; O -2.27 -1.52 -1.18; O 2.50 -2.10 -0.39; Zn -3.22 0.74 -0.67; In -0.27 -1.23 -3.15; O 2.20 -1.09 2.35; O 0.51 3.26 0.90; O -3.21 -0.01 1.21", "H's_wavenumbers_cm⁻¹": [2999, 1224, 1030], "formation_energy_eV": {"r²SCAN": -1.37, "HSE06": -1.21, "DD-PBE0": -0.89, "HISS": -0.88, "HSE06, relaxed": -1.18}, "of_which_the_images'_correction_in_r²SCAN_eV": 0.11, "to_add_for_a_free_energy_eV": {"for its H, against 0.05 bar of H₂": {"100 °C": 0.44}}}, {"charge": "0", "searched_without": "any start from the hydroxyl beside trapped electrons, which with one electron may be a form too, and the lowest", "starting_structures": "2, of which 2 gave electrons to the conduction band", "no_form": "r²SCAN found none here, and the hybrids weren't tried."}, {"charge": "−1", "searched_as": "H⁻ on metal", "starting_structures": "45, of which 8 went to another place or bonding and 11 gave electrons to the conduction band", "hydrogen_is": "H on metal", "hydrogen": [{"nearest_O_Å": 2.525, "its_metals": "In at 1.87 Å (5 O), In at 1.90 Å (5 O)", "Bader_charge_e": -0.47}], "from_the_chosen_site_Å": 2.82, "film's_change": {"furthest_move": "O by 1.64 Å", "move_over_0.5_Å": "3 O and 1 In", "bonds_broken": "4 In–O", "bonds_made": "3 In–O and 1 Zn–O"}, "atoms_within_3.5_Å_xyz": "H 0.00 0.00 0.00; In 1.64 -0.71 0.56; In -1.81 0.16 -0.53; O -1.73 1.34 1.25; O 1.71 1.43 1.21; O -0.88 -0.42 -2.38; O 0.81 -2.44 -0.36; O 2.36 0.41 -1.34; In -0.15 1.18 2.56; O 0.88 -0.65 2.69; Zn 0.84 0.47 -2.80; O -2.45 -1.55 0.65; Zn 0.20 -2.24 -2.32; In 1.93 2.50 -0.76; O 0.42 2.44 -2.16; In -1.25 -3.22 0.27", "H's_wavenumbers_cm⁻¹": [1676, 785, 580], "highest_filled_Kohn–Sham_level_with_over_8%_on_H,_where_near_or_over_the_valence_edge_eV": {"r²SCAN": -0.8, "HSE06": -1.75, "DD-PBE0": -2.49, "HISS": -2.56, "HSE06, relaxed": -1.77}, "formation_energy_eV": {"r²SCAN": 1.23, "HSE06": 1.13, "DD-PBE0": 0.8, "HISS": 0.83, "HSE06, relaxed": 1.09}, "of_which_the_images'_correction_in_r²SCAN_eV": 0.09, "to_add_for_a_free_energy_eV": {"for its H, against 0.05 bar of H₂": {"100 °C": 0.3}}}, {"charge": "−1", "searched_as": "a hydroxyl beside two trapped electrons", "starting_structures": "97, of which 60 gave electrons to the conduction band, 15 went to another place or bonding and 3 trapped their charge elsewhere in the film", "hydrogen_is": "a hydroxyl", "hydrogen": [{"nearest_O_Å": 0.974, "next_O_Å": 2.27, "between_those_O_Å": 2.75, "nearest_O's_metals": "Zn at 2.05 Å (4 O), In at 2.15 Å (4 O), Zn at 2.24 Å (5 O)", "Bader_charge_e": 0.57}], "trapped_electrons": {"of_the_highest_filled_level": "In with 3 O has 24% (and gains 0.81 e), In with 5 O has 7% (and gains 0.21 e)", "closest_of_those_metals": "In–In at 3.07 Å, against 3.63 in the perfect film"}, "from_the_chosen_site_Å": 2.57, "film's_change": {"furthest_move": "O by 2.17 Å", "move_over_0.5_Å": "8 O, 2 Zn and 1 In", "bonds_broken": "4 In–O and 3 Zn–O", "bonds_made": "3 In–O and 4 Zn–O"}, "atoms_within_3.5_Å_xyz": "H 0.00 0.00 0.00; O 0.35 0.08 -0.91; O -0.66 2.05 0.72; O -1.43 -0.96 1.51; Zn -2.16 0.66 0.86; Zn 2.30 0.68 -0.65; In -0.48 -1.68 -1.81; Zn -0.33 2.19 -1.20; In 1.34 -2.39 0.84; Zn 0.86 2.01 1.96; O -2.74 0.52 -1.05; O 2.89 -1.17 -0.10; O 2.53 1.53 1.08; O 1.82 -0.99 2.44; Zn -0.42 -0.62 3.18", "H's_wavenumbers_cm⁻¹": [3585, 960, 760], "trapped_electrons'_Kohn–Sham_level_eV": {"r²SCAN": -0.34, "HSE06": -0.94, "DD-PBE0": -1.63, "HISS": -1.44, "HSE06, relaxed": -1.01}, "formation_energy_eV": {"r²SCAN": 0.58, "HSE06": 0.51, "DD-PBE0": 0.19, "HISS": 0.47, "HSE06, relaxed": 0.48}, "of_which_the_images'_correction_in_r²SCAN_eV": 0.09, "relaxed_at_+1,_in_r²SCAN_at_the_lower_cutoff": {"over_the_form_given_at_+1_eV": 1.7, "film's_furthest_atom_from_its_first_place_Å": 2.09}}], "level_(+1/−1)_from_the_conduction_edge_eV": {"r²SCAN": 0.98, "HSE06": 0.86, "DD-PBE0": 0.54, "HISS": 0.67, "HSE06, relaxed": 0.83}, "that_level_with_each_form_at_−1_eV": {"searched as H⁻ on metal": {"r²SCAN": 1.3, "HSE06": 1.17, "DD-PBE0": 0.85, "HISS": 0.86, "HSE06, relaxed": 1.13}, "searched as a hydroxyl beside two trapped electrons": {"r²SCAN": 0.98, "HSE06": 0.86, "DD-PBE0": 0.54, "HISS": 0.67, "HSE06, relaxed": 0.83}}, "stable_charge_at_the_conduction_edge,_before_any_hop": {"r²SCAN": "+1", "HSE06": "+1", "DD-PBE0": "+1", "HISS": "+1", "HSE06, relaxed": "+1"}, "those_methods_agree_on_it": true, "notes": ["At charge +1, it settled outside the places or the bonding that were searched, and the values are for where it went.", "In the second form at −1, the film doesn't go back once the defect is undone, but in r²SCAN stays 0.52 eV over where it began."], "note_on_the_runs": "A run of rough relaxations has up to four, with the time of all and the steps of the longest.", "run_times": ["rough r²SCAN relaxations of a search, in our DFT code, 33 runs (162 to 163 atoms): 49 to 485 s each on 8 vCPUs (AMD EPYC).", "relaxations with a learned potential, and not DFT, 2 runs (163 atoms): 7 to 10 s each on one shared H100.", "r²SCAN relaxation and single point, in our DFT code, 5 runs (162 to 163 atoms): 148 to 259 s each on 8 vCPUs (AMD EPYC).", "single points in HSE06, DD-PBE0, HISS, with the search for lower states, in our DFT code, 3 runs (162 to 163 atoms): 36 to 37 s each on one H200.", "HSE06 relaxation and single point, in our DFT code, 3 runs (162 to 163 atoms): 20 to 24 s each on one H200.", "r²SCAN force constants by finite differences, in our DFT code, 3 runs (163 atoms): 245 to 483 s each on 8 vCPUs (AMD EPYC).", "the molecule H₂ in each method, in our DFT code (2 atoms): 73 s on one H200.", "rough r²SCAN relaxations of a search, in our DFT code, 27 runs (162 to 163 atoms): 145 to 1,621 s each on 4 vCPUs (AMD EPYC, Intel Xeon).", "single points in HSE06, DD-PBE0, HISS, with the search for lower states, in our DFT code (163 atoms): 1,579 s on 16 vCPUs (Intel Xeon).", "HSE06 relaxation and single point, in our DFT code (163 atoms): 1,444 s on 16 vCPUs (Intel Xeon).", "r²SCAN relaxation and single point, in our DFT code (162 atoms): 16 s on one H200.", "single points in r²SCAN, HSE06, DD-PBE0, HISS, with the search for lower states, in our DFT code (162 atoms): 139 s on one H200.", "single points in HSE06, with the search for lower states, in our DFT code (162 atoms): 37 s on one H200."]}